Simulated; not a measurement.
{"material": "Si₀.₁₅₆₂₅Ge₀.₇₁₈₇₅Sn₀.₁₂₅/Ge on Ge(001)", "family": "junctions of silicon, germanium and tin", "design": {"substrate": "Ge", "face": "001", "first": "Si0.15625Ge0.71875Sn0.125", "second": "Ge"}, "junction": "Si₀.₁₅₆₂₅Ge₀.₇₁₈₇₅Sn₀.₁₂₅/Ge on Ge(001)", "substrate": "Ge", "face": "001", "method": "VASP 6.6.1, with our DFT code for larger cells. Each layer is strained to the substrate's lattice and relaxed in r²SCAN+rVV10. Its band edges are HSE06's, plus the shift that spin–orbit coupling gives the valence edge in r²SCAN. A superlattice of the two, relaxed in r²SCAN, lines them up. An alloy's conduction edge is the centre of its lowest unfolded valley. An alloy's valence edge comes from the centre of its cell's three top levels, split again by the standard three-band formula, with its parents' calculated splitting under this strain and the cell's own strength of spin–orbit coupling. For the first layer, our DFT code then relaxed the small cell and several random ones of 256 atoms in r²SCAN+rVV10, under the same strain, and calculated their levels in HSE06. The random cells' mean edges take the place of the small cell's. They are lined up with that cell by the mean potential at their atoms. The two programs' energies are matched at the small cell's highest filled and lowest empty levels, and our DFT code's unfolded weights are scaled to match VASP's in the small cell. The superlattice, the spin–orbit shift and the structures that are shown are the small cell's. In each random cell, the top levels that the strain leaves within 0.1 eV of the highest are averaged and split again, and a valley's centre leaves out levels over 1 eV above its median.", "check_against_measurements": {"summary": "Against 19 measured junctions on (001), the barrier for holes missed by 0.10 eV on average, which passed narrowly. Most were measured by only one laboratory each, 17 have pure silicon as one side, and only three differ in tin, by up to 10%. The four barriers for electrons all join silicon to alloys with at most 35% germanium, so those in germanium-rich or tin alloys are unchecked, as are junctions of germanium with its tin alloys, the (110) face and the gaps.", "properties": {"barrier for holes": {"bar": "met", "least_change_taken_as_resolved": "0.2 eV"}, "barrier for electrons": {"bar": "missed, with only four measured junctions against the six needed, though those were 0.05 eV off on average", "least_change_taken_as_resolved": "0.2 eV"}}}, "limits": "The atoms are at rest and the interfaces abrupt. Each layer is taken as coherent and uniform, whether or not it could be grown so. This method's gaps are mostly too small, by up to about 0.3 eV in cubic III–V compounds, 0.5 in cubic II–VI ones and 0.9 in ZnO, so it can close a narrow gap that is really open. The random cells' standard errors are only from the scatter between them, and their edges aren't known to have converged with their size. A widely spread valley's centre is only a rough stand-in for a band edge, since real states lie below it. It depends a little on how the two programs' energies are matched, and on how far up its levels are counted. Alloys of very unlike anions can have partly localised states above their valence edge. The check against measurements was made without the larger cells, so it doesn't test that step.", "definition": "A barrier is the step in energy that a carrier meets in passing from the first layer into the second, as the mean of the superlattice's two interfaces. For electrons it is the second layer's conduction edge less the first's, and for holes the first layer's valence edge less the second's.", "barriers_eV": {"HSE06": {"electrons": -0.047, "holes": 0.058}, "HSE06 with spin–orbit coupling": {"electrons": -0.047, "holes": 0.069}}, "alignment_as_calculated": "of type II, with electrons in the second layer and holes in the first, whose edges lie 0.65 eV apart, though its smaller barrier is near enough to zero for the method's error to change the type", "first_layer": {"material": "Si0.15625Ge0.71875Sn0.125", "cell": "one special quasirandom structure of 32 atoms, and 4 random cells of 256 for its edges", "unstrained_a_by_Vegards_law_A": 5.726, "mean_strain_in_plane_percent": -1.33, "strain_along_growth_axis_percent": 1.0, "mean_tensile_stress_in_plane_GPa": -1.9, "mean_bond_lengths_A": {"Ge–Ge": 2.449, "Ge–Sn": 2.571, "Si–Ge": 2.412, "Si–Si": 2.375, "Si–Sn": 2.545, "Sn–Sn": 2.695}, "band_gap_eV": {"HSE06": 0.801, "HSE06 with spin–orbit coupling": 0.694}, "standard_errors_of_the_random_cells_mean_eV": {"valence_edge": 0.004, "conduction_edge": 0.001, "gap": 0.005}, "HSE06_valleys_above_conduction_edge_eV": {"L": [0.0, 0.0, 0.0, 0.0], "Δ": [0.01, 0.01, 0.23], "X": [0.16, 0.16, 0.36], "Γ": [0.21]}, "splitting_of_top_two_valence_bands_from_its_parents_under_this_strain_eV": 0.102, "small_cells_own_highest_level_above_the_valence_edge_eV": 0.068, "structure_before_relaxing": {"cell_A": [[7.99, 0.0, 0.0], [0.0, 7.99, 0.0], [0.0, 0.0, 11.597]], "symbols": ["Sn", "Ge", "Si", "Ge", "Ge", "Ge", "Ge", "Sn", "Ge", "Ge", "Sn", "Ge", "Ge", "Ge", "Sn", "Ge", "Si", "Si", "Ge", "Ge", "Si", "Ge", "Ge", "Ge", "Ge", "Ge", "Ge", "Ge", "Ge", "Ge", "Ge", "Si"], "positions_A": [[0.0, 0.0, 0.725], [1.998, 0.0, 2.174], [1.998, 1.998, 3.624], [0.0, 1.998, 5.074], [0.0, 0.0, 6.523], [1.998, 0.0, 7.973], [1.998, 1.998, 9.422], [0.0, 1.998, 10.872], [0.0, 3.995, 0.725], [1.998, 3.995, 2.174], [1.998, 5.993, 3.624], [0.0, 5.993, 5.074], [0.0, 3.995, 6.523], [1.998, 3.995, 7.973], [1.998, 5.993, 9.422], [0.0, 5.993, 10.872], [3.995, 0.0, 0.725], [5.993, 0.0, 2.174], [5.993, 1.998, 3.624], [3.995, 1.998, 5.074], [3.995, 0.0, 6.523], [5.993, 0.0, 7.973], [5.993, 1.998, 9.422], [3.995, 1.998, 10.872], [3.995, 3.995, 0.725], [5.993, 3.995, 2.174], [5.993, 5.993, 3.624], [3.995, 5.993, 5.074], [3.995, 3.995, 6.523], [5.993, 3.995, 7.973], [5.993, 5.993, 9.422], [3.995, 5.993, 10.872]]}, "structure_after_relaxing": {"cell_A": [[7.99, 0.0, 0.0], [0.0, 7.99, 0.0], [0.0, 0.0, 11.567]], "symbols": ["Sn", "Ge", "Si", "Ge", "Ge", "Ge", "Ge", "Sn", "Ge", "Ge", "Sn", "Ge", "Ge", "Ge", "Sn", "Ge", "Si", "Si", "Ge", "Ge", "Si", "Ge", "Ge", "Ge", "Ge", "Ge", "Ge", "Ge", "Ge", "Ge", "Ge", "Si"], "positions_A": [[-0.043, -0.046, 0.837], [2.147, 0.106, 2.182], [2.03, 2.007, 3.619], [0.008, 1.99, 4.998], [-0.03, 0.032, 6.502], [2.042, 0.055, 7.831], [2.127, 1.996, 9.285], [0.0, 2.062, 10.724], [-0.031, 4.023, 0.804], [2.021, 3.904, 2.136], [2.029, 5.991, 3.655], [-0.097, 6.004, 5.12], [-0.035, 3.966, 6.496], [2.034, 3.938, 7.84], [2.042, 5.99, 9.415], [-0.092, 5.908, 10.863], [4.059, 0.011, 0.74], [5.861, 0.003, 2.267], [5.96, 1.978, 3.616], [3.985, 1.984, 5.054], [4.018, 0.019, 6.479], [5.941, -0.001, 7.929], [5.886, 1.999, 9.297], [4.026, 1.966, 10.843], [4.023, 3.988, 0.706], [5.963, 3.994, 2.219], [5.943, 6.016, 3.643], [4.079, 6.016, 5.175], [4.024, 3.98, 6.468], [5.947, 3.994, 7.94], [5.936, 5.984, 9.416], [4.08, 6.026, 10.965]]}}, "second_layer": {"material": "Ge", "cell": "four atoms", "unstrained_a_by_Vegards_law_A": 5.65, "mean_strain_in_plane_percent": 0.0, "strain_along_growth_axis_percent": 0.0, "mean_tensile_stress_in_plane_GPa": -0.0, "mean_bond_lengths_A": {"Ge–Ge": 2.447}, "band_gap_eV": {"HSE06": 0.812, "HSE06 with spin–orbit coupling": 0.716}, "HSE06_valleys_above_conduction_edge_eV": {"L": [-0.0, -0.0, 0.0, 0.0], "Γ": [0.09], "Δ": [0.24, 0.24, 0.24], "X": [0.44, 0.44, 0.44]}, "r2SCAN_splitting_of_top_two_valence_bands_eV": 0.0, "structure_before_relaxing": {"cell_A": [[3.995, 0.0, 0.0], [0.0, 3.995, 0.0], [0.0, 0.0, 5.65]], "symbols": ["Ge", "Ge", "Ge", "Ge"], "positions_A": [[0.0, 0.0, 0.706], [1.998, 0.0, 2.119], [1.998, 1.998, 3.531], [0.0, 1.998, 4.944]]}, "structure_after_relaxing": {"cell_A": [[3.995, 0.0, 0.0], [0.0, 3.995, 0.0], [0.0, 0.0, 5.65]], "symbols": ["Ge", "Ge", "Ge", "Ge"], "positions_A": [[0.0, 0.0, 0.706], [1.998, 0.0, 2.119], [1.998, 1.998, 3.531], [0.0, 1.998, 4.944]]}}, "superlattice_before_relaxing": {"cell_A": [[7.99, 0.0, 0.0], [0.0, 7.99, 0.0], [0.0, 0.0, 34.3]], "symbols": ["Sn", "Ge", "Si", "Ge", "Ge", "Ge", "Ge", "Sn", "Ge", "Ge", "Sn", "Ge", "Ge", "Ge", "Sn", "Ge", "Si", "Si", "Ge", "Ge", "Si", "Ge", "Ge", "Ge", "Ge", "Ge", "Ge", "Ge", "Ge", "Ge", "Ge", "Si", "Sn", "Ge", "Si", "Ge", "Ge", "Ge", "Sn", "Ge", "Si", "Si", "Ge", "Ge", "Ge", "Ge", "Ge", "Ge", "Ge", "Ge", "Ge", "Ge", "Ge", "Ge", "Ge", "Ge", "Ge", "Ge", "Ge", "Ge", "Ge", "Ge", "Ge", "Ge", "Ge", "Ge", "Ge", "Ge", "Ge", "Ge", "Ge", "Ge", "Ge", "Ge", "Ge", "Ge", "Ge", "Ge", "Ge", "Ge", "Ge", "Ge", "Ge", "Ge", "Ge", "Ge", "Ge", "Ge", "Ge", "Ge", "Ge", "Ge", "Ge", "Ge", "Ge", "Ge"], "positions_A": [[7.947, 7.945, 0.837], [2.147, 0.106, 2.182], [2.03, 2.007, 3.619], [0.008, 1.99, 4.998], [7.96, 0.032, 6.502], [2.042, 0.055, 7.831], [2.127, 1.996, 9.285], [0.0, 2.062, 10.724], [7.96, 4.023, 0.804], [2.021, 3.904, 2.136], [2.029, 5.991, 3.655], [7.893, 6.004, 5.12], [7.955, 3.966, 6.496], [2.034, 3.938, 7.84], [2.042, 5.99, 9.415], [7.899, 5.908, 10.863], [4.059, 0.011, 0.74], [5.861, 0.003, 2.267], [5.96, 1.978, 3.616], [3.985, 1.984, 5.054], [4.018, 0.019, 6.479], [5.941, 7.989, 7.929], [5.886, 1.999, 9.297], [4.026, 1.966, 10.843], [4.023, 3.988, 0.706], [5.963, 3.994, 2.219], [5.943, 6.016, 3.643], [4.079, 6.016, 5.175], [4.024, 3.98, 6.468], [5.947, 3.994, 7.94], [5.936, 5.984, 9.416], [4.08, 6.026, 10.965], [7.947, 7.945, 12.404], [2.147, 0.106, 13.748], [2.03, 2.007, 15.186], [0.008, 1.99, 16.565], [7.96, 4.023, 12.371], [2.021, 3.904, 13.703], [2.029, 5.991, 15.221], [7.893, 6.004, 16.687], [4.059, 0.011, 12.306], [5.861, 0.003, 13.834], [5.96, 1.978, 15.183], [3.985, 1.984, 16.62], [4.023, 3.988, 12.273], [5.963, 3.994, 13.785], [5.943, 6.016, 15.21], [4.079, 6.016, 16.742], [7.99, 7.99, 18.056], [1.998, 7.99, 19.469], [1.998, 1.998, 20.881], [7.99, 1.998, 22.294], [7.99, 7.99, 23.706], [1.998, 7.99, 25.119], [1.998, 1.998, 26.531], [7.99, 1.998, 27.944], [7.99, 7.99, 29.356], [1.998, 7.99, 30.769], [1.998, 1.998, 32.181], [7.99, 1.998, 33.594], [7.99, 3.995, 18.056], [1.998, 3.995, 19.469], [1.998, 5.993, 20.881], [7.99, 5.993, 22.294], [7.99, 3.995, 23.706], [1.998, 3.995, 25.119], [1.998, 5.993, 26.531], [7.99, 5.993, 27.944], [7.99, 3.995, 29.356], [1.998, 3.995, 30.769], [1.998, 5.993, 32.181], [7.99, 5.993, 33.594], [3.995, 7.99, 18.056], [5.993, 7.99, 19.469], [5.993, 1.998, 20.881], [3.995, 1.998, 22.294], [3.995, 7.99, 23.706], [5.993, 7.99, 25.119], [5.993, 1.998, 26.531], [3.995, 1.998, 27.944], [3.995, 7.99, 29.356], [5.993, 7.99, 30.769], [5.993, 1.998, 32.181], [3.995, 1.998, 33.594], [3.995, 3.995, 18.056], [5.993, 3.995, 19.469], [5.993, 5.993, 20.881], [3.995, 5.993, 22.294], [3.995, 3.995, 23.706], [5.993, 3.995, 25.119], [5.993, 5.993, 26.531], [3.995, 5.993, 27.944], [3.995, 3.995, 29.356], [5.993, 3.995, 30.769], [5.993, 5.993, 32.181], [3.995, 5.993, 33.594]]}, "superlattice_after_relaxing": {"cell_A": [[7.99, 0.0, 0.0], [0.0, 7.99, 0.0], [0.0, 0.0, 34.3]], "symbols": ["Sn", "Ge", "Si", "Ge", "Ge", "Ge", "Ge", "Sn", "Ge", "Ge", "Sn", "Ge", "Ge", "Ge", "Sn", "Ge", "Si", "Si", "Ge", "Ge", "Si", "Ge", "Ge", "Ge", "Ge", "Ge", "Ge", "Ge", "Ge", "Ge", "Ge", "Si", "Sn", "Ge", "Si", "Ge", "Ge", "Ge", "Sn", "Ge", "Si", "Si", "Ge", "Ge", "Ge", "Ge", "Ge", "Ge", "Ge", "Ge", "Ge", "Ge", "Ge", "Ge", "Ge", "Ge", "Ge", "Ge", "Ge", "Ge", "Ge", "Ge", "Ge", "Ge", "Ge", "Ge", "Ge", "Ge", "Ge", "Ge", "Ge", "Ge", "Ge", "Ge", "Ge", "Ge", "Ge", "Ge", "Ge", "Ge", "Ge", "Ge", "Ge", "Ge", "Ge", "Ge", "Ge", "Ge", "Ge", "Ge", "Ge", "Ge", "Ge", "Ge", "Ge", "Ge"], "positions_A": [[7.96, 8.012, 0.76], [2.113, 0.132, 2.192], [2.019, 2.003, 3.654], [-0.002, 1.986, 5.01], [7.958, 0.028, 6.504], [2.05, 0.049, 7.816], [2.129, 1.99, 9.272], [0.0, 2.048, 10.714], [7.977, 3.96, 0.744], [1.995, 3.867, 2.149], [2.0, 5.987, 3.624], [7.897, 6.0, 5.127], [7.953, 3.964, 6.499], [2.037, 3.938, 7.834], [2.043, 5.992, 9.412], [7.896, 5.915, 10.857], [4.038, 0.024, 0.789], [5.889, -0.005, 2.243], [5.97, 1.974, 3.598], [3.996, 1.981, 5.048], [4.022, 0.006, 6.455], [5.936, 7.981, 7.918], [5.882, 1.995, 9.284], [4.026, 1.964, 10.832], [4.006, 3.969, 0.759], [5.989, 3.994, 2.197], [5.973, 6.012, 3.625], [4.075, 6.013, 5.126], [4.026, 3.988, 6.45], [5.944, 3.998, 7.934], [5.934, 5.986, 9.41], [4.084, 6.026, 10.957], [7.944, 7.942, 12.417], [2.159, 0.099, 13.744], [2.031, 2.019, 15.151], [0.031, 1.989, 16.538], [7.956, 4.021, 12.35], [2.019, 3.912, 13.676], [2.042, 5.983, 15.219], [7.887, 6.01, 16.65], [4.061, 0.011, 12.295], [5.846, 0.006, 13.84], [5.954, 1.986, 15.191], [3.956, 2.027, 16.611], [4.025, 3.987, 12.258], [5.963, 3.99, 13.772], [5.926, 6.007, 15.201], [4.081, 5.973, 16.765], [7.976, 8.021, 18.033], [1.986, 7.998, 19.456], [1.983, 2.003, 20.879], [8.001, 1.999, 22.323], [7.993, 7.986, 23.715], [1.995, 7.987, 25.126], [1.994, 1.997, 26.54], [7.992, 2.002, 27.972], [7.995, 7.986, 29.382], [2.003, 7.988, 30.802], [2.031, 2.005, 32.21], [7.964, 2.078, 33.522], [7.97, 3.974, 18.009], [1.973, 3.997, 19.455], [1.986, 5.996, 20.87], [7.984, 5.999, 22.29], [7.992, 4.006, 23.717], [1.998, 4.003, 25.13], [1.995, 5.998, 26.542], [7.996, 5.991, 27.965], [7.999, 4.002, 29.397], [2.039, 3.995, 30.784], [2.03, 5.982, 32.214], [8.004, 5.902, 33.583], [4.0, 8.03, 18.066], [5.997, 8.037, 19.476], [6.003, 1.999, 20.933], [3.981, 2.003, 22.303], [3.992, 7.988, 23.707], [5.995, 7.991, 25.123], [5.999, 1.997, 26.542], [3.997, 1.988, 27.947], [3.996, 7.985, 29.376], [5.994, 7.974, 30.791], [5.967, 2.013, 32.15], [4.033, 1.964, 33.648], [4.01, 3.961, 18.108], [6.014, 3.957, 19.489], [6.0, 6.0, 20.852], [3.997, 5.995, 22.275], [3.992, 4.005, 23.709], [5.992, 3.999, 25.128], [5.998, 5.997, 26.543], [3.993, 6.004, 27.941], [3.993, 4.001, 29.328], [5.958, 4.013, 30.761], [5.971, 5.977, 32.225], [3.993, 6.024, 33.7]]}, "run_times": ["r²SCAN+rVV10 relaxation of the 32-atom cell in our DFT code (32 atoms): 17 s on 16 vCPUs (AMD EPYC).", "HSE06 levels of the 32-atom cell in our DFT code (32 atoms): 20 s on 16 vCPUs (AMD EPYC).", "r²SCAN+rVV10 relaxation of a random cell of 256 atoms in our DFT code, 4 runs (256 atoms): 244 to 279 s each on 32 vCPUs (AMD EPYC).", "HSE06 levels of a random cell of 256 atoms in our DFT code, 4 runs (256 atoms): 22 to 27 s each on one H200."]}